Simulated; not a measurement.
{"formula": "Ag3IBr2", "space_group": "Imm2", "property": "electric field gradients and quadrupole couplings", "method": {"name": "r²SCAN+rVV10", "program": "dft", "known_error": "In our tests on 74 crystals, 83 quadrupole couplings of various elements lay typically 10% from the measured ones, and within 25% four times in five, though small ones can be far off."}, "notes": ["The gradients are for atoms at rest. Vzz is the tensor's principal value of largest size. A coupling is the size of eQVzz/h, for the isotope's tabulated quadrupole moment Q (Stone, IAEA, INDC(NDS)-0833, 2021). A site's number counts its element's sites in the structure's order.", "Spin–orbit coupling is left out, which can move the gradients at and beside I. In our tests it moved some heavy elements' by next to nothing, and Bi's in Bi₂Se₃ by over half.", "The remaining notes are on the crystal's structure and ground state.", "r²SCAN+rVV10 puts Cu's and Ag's filled d levels too high, so such a compound's gap is typically 1 to 2 eV too narrow, and can close.", "With spin–orbit coupling a gap in r²SCAN+rVV10 is usually too narrow, so it needn't be nearer the real one than the gap without."], "caution": "Some of these results are doubtful; see the notes after them.", "values": {"sites": {"Ag1": {"Vzz_1e21_V_per_m2": -1.4, "asymmetry": 0.77}, "Ag2": {"Vzz_1e21_V_per_m2": 1.36, "asymmetry": 0.54}, "I": {"Vzz_1e21_V_per_m2": -3.37, "asymmetry": 0.83, "isotope": "127I", "quadrupole_coupling_size_MHz": 56.0, "highest_NQR_line_MHz": 15.2}, "Br": {"Vzz_1e21_V_per_m2": -3.83, "asymmetry": 0.48, "Vzz_axis": "at 53° to its shortest bond (to Ag)", "isotope": "79Br", "quadrupole_coupling_size_MHz": 28.6, "highest_NQR_line_MHz": 14.8}}}, "structure": {"cell": {"a": 4.54, "b": 13.547, "c": 6.077}, "sites": [["Ag", "2a", 0, 0, 0], ["Ag", "4d", 0, 0.3326, 0.0402], ["I", "2b", 0, 0.5, 0.7721], ["Br", "4d", 0, 0.1713, 0.7766]], "relaxed_in": "r²SCAN+rVV10", "starting_structure": "a calculated one from the Alexandria database"}, "ground_state": {"method": "r²SCAN+rVV10", "program": "dft", "energy_above_hull_meV_per_atom": 59, "magnetic_order": "none"}, "notes_on_the_results": {"notes": ["By Löwdin's projections, Br's p orbital along the axis of Vzz holds 1.87 electrons, and the two across it 1.85 each on average. These counts move charge from anions to cations, so they compare only between sites with like neighbours, and to about 0.03 electron. In our tests an imbalance of under 0.2 electron followed the gradient poorly.", "Where the asymmetry is near 1, Vzz's sign and axis say little."]}, "run_times": {"this_property": ["r²SCAN+rVV10 single point with electric field gradients (6 atoms, 192 k-points): 25 s on 4 vCPUs (Intel Xeon).", "r²SCAN+rVV10 single point (6 atoms, 192 k-points): 41 s on 4 vCPUs (Intel Xeon).", "Together these used 4.4 vCPU-minutes."]}}